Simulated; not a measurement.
{"formula": "TaCrIr2", "space_group": "P4/mmm", "property": "magnetocrystalline anisotropy and orbital moments", "method": {"name": "r²SCAN with spin–orbit coupling, in the projected form, by second variation, summed by tetrahedra", "program": "dft", "known_error": "On 20 ferromagnetic metals in our tests, given their measured structures and orders, it had the measured easy direction for 16 and the anisotropy constant within a factor of two for 10, but another order can reverse its sign. r²SCAN has no unique form for spins that can tilt. On 60 random magnets with small cells, in the DFT code but with smearing, older PAW data and coarser k-meshes, the spin–orbit part in its multicollinear form, which we trust less, differed from the projected form's by a median of 21%, and had the other sign for 6. In the projected form, second variation came within 10% of self-consistent runs for 56 of the 58 of those that had both."}, "notes": ["With so heavy an element, second variation can be a third off a self-consistent result.", "The anisotropy is for 0 K, and includes the dipolar energy. We haven't tested the orbital moments against measurements.", "The remaining notes are on the crystal's structure and ground state.", "r²SCAN puts the magnetic metals Cr, Fe and Co too low in energy beside many of their compounds, so one that has been made can seem unstable, most of all where that element is among its competing phases.", "r²SCAN can give a metal moments that are too large, or that the real one lacks, and can choose the wrong order."], "caution": "The crystal's structure or ground state is in some doubt; see the notes after the results.", "structure": {"cell": {"a": 4, "c": 3.71}, "sites": [["Ta", "1a", 0, 0, 0], ["Cr", "1c", 0.5, 0.5, 0], ["Ir", "2e", 0, 0.5, 0.5]], "relaxed_in": "r²SCAN", "starting_structure": "a calculated one from the Alexandria database"}, "values": {"anisotropy_constant_MJ_per_m3": 8.8, "anisotropy_energy_meV_per_magnetic_atom": 3.3, "easy_axis": "b", "hard_axis": "c", "direction_is_clear_of_the_k_point_error": true, "orbital_moments_μB": {"spins along b": {"Cr": 0.035}, "spins along a": {"Cr": 0.025}}}, "ground_state": {"method": "r²SCAN", "program": "dft", "energy_above_hull_meV_per_atom": 6, "magnetic_order": "antiferromagnetic"}, "notes_on_the_results": {"notes": ["In the calculated order, spins are parallel out to 3.71 Å, and opposed in half of the Cr–Cr pairs at 4.00 Å and in half at 5.46 Å. The real crystal's pattern can be another.", "Spin–orbit coupling is added to the collinear state by second variation. In r²SCAN the spin moments within atomic spheres are Cr ±2.86 μB.", "The easiest direction is b. Spins along a cost 3.26 meV per magnetic atom more, and along c, the hardest, 4.82. The barrier between the first two is K = 8.80 MJ/m³, to within about 0.16 from the k-points and how they are summed. The order has less symmetry than the crystal, and this is for the domain whose spins are reversed by the shortest step along b and kept by that along a.", "In meV per magnetic atom, the energy along a less that along b is made of +3.28 from spin–orbit coupling in second variation with smearing, +0.04 from removing the smearing and −0.06 from the dipolar fields between the atoms (without a sample's shape). Half the change in each element's spin–orbit energy is Ta −0.45, Cr −0.17, Ir +3.68. That splits what two elements cause together equally between them, and would add up to the first part if second order were exact.", "Orbital moments are means over a site's atoms, projected on orthogonalised (Löwdin) atomic orbitals, in second variation, and positive where parallel to the atom's spin.", "The dipolar part is summed over the spin density of the run without spin–orbit coupling. It leaves out each atom's field on itself, taking an atom to be all the points that lie nearest to it.", "In its projected form, r²SCAN sees the spin density only along the direction that is being tested, so a tilt of the spins away from that direction has no exchange field.", "The finest k-mesh has 3,920 points. The directions' energies are summed on it by tetrahedra, which have no smearing but converge more slowly with the k-mesh. The density, the spin and orbital moments and the elements' shares have a Gaussian smearing of 0.1 eV. The PAW data and the cutoff, of 627 eV, are the defaults of the DFT code.", "The remaining notes are on the crystal's structure and ground state.", "In its magnetic order, a distortion strains the crystal by up to 0.4%, which is averaged out in the structure that is given."]}, "run_times": {"this_property": ["r²SCAN single point (8 atoms, 490 k-points, spin-polarised): 32 s on 8 vCPUs (Intel Xeon).", "NumPy and SciPy, dipolar sum over the spin density: 3 s on 8 vCPUs (Intel Xeon).", "r²SCAN single point with force-theorem magnetic anisotropy, continued from the converged state (8 atoms, 490 k-points, 3,920-point k-mesh for the non-self-consistent bands, spin-polarised): 4.1 min on 8 vCPUs (Intel Xeon).", "Together these used 37 vCPU-minutes."]}}